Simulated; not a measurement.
{"formula": "MgHgZn2S4", "space_group": "I-42m", "property": "piezoelectric response", "method": {"name": "r²SCAN, from the Berry phases and stresses of strained cells, the Born charges and the vibrations at Γ, at 0 K", "program": "dft", "known_error": "In our tests of r²SCAN on three crystals like wurtzite, d₃₃ was 2 to 20% from the measured one, and a soft crystal's coefficients, or those whose electrons' and atoms' parts largely cancel, can be much further off."}, "notes": ["The coefficients are the independent ones of one domain, in Voigt's notation, with x along a and y in the plane of a and b. e is for a held strain, and d for a free crystal.", "The values leave out spin–orbit coupling.", "The remaining notes are on the crystal's structure and ground state.", "The gap in r²SCAN is typically 20 to 30% too narrow, by our tests."], "values": {"largest_longitudinal_e_C_per_m2": 0.35, "largest_longitudinal_d_pC_per_N": 5.0, "largest_shear_d_pC_per_N": 10.1, "size_of_hydrostatic_d_pC_per_N": 0.0, "largest_longitudinal_g_mV_m_per_N": 55.4, "largest_thickness_coupling_k2_percent": 1.2, "largest_shear_thickness_coupling_k2_percent": 3.8, "largest_clamped_film_e31f_C_per_m2": 0.35, "largest_harvesting_figure_GPa": 1.4, "e_C_per_m2": {"e14": 0.34, "e36": 0.21}, "d_pC_per_N": {"d14": 10.1, "d36": 5.7}, "elastic_constants_GPa": {"C11": 85.6, "C12": 57.7, "C13": 58.7, "C33": 93.2, "C44": 33.8, "C66": 37.1}}, "structure": {"cell": {"a": 5.544, "c": 11.337}, "sites": [["Mg", "2a", 0, 0, 0], ["Hg", "2b", 0, 0, 0.5], ["Zn", "4d", 0, 0.5, 0.25], ["S", "8i", 0.2406, 0.2406, 0.1358]], "relaxed_in": "r²SCAN", "starting_structure": "a calculated one from the Alexandria database"}, "ground_state": {"method": "r²SCAN", "program": "dft", "energy_above_hull_meV_per_atom": 31, "magnetic_order": "none"}, "notes_on_the_results": {"notes": ["The longitudinal e is largest in size along (x, y, z) = (0.58, 0.58, 0.58), at +0.35 C/m². Of that, −0.75 comes from the electrons with the atoms held, and +1.10 from the atoms' shifts.", "A plate's most nearly longitudinal thickness vibration has a coupling k² of up to 1.2%, with the plate's normal along (x, y, z) = (0.58, 0.58, 0.57). Along it, the static permittivity with the cell held is 9.9, and the stiffness against stretching is 115 GPa. A shear thickness vibration's k² is up to 3.8%, with the normal along the lattice's [110]. Its motion is along (x, y, z) = (0.00, 0.00, 1.00), with an e of 0.34 C/m² in size and a stiffness at zero field of 33.8 GPa. The static permittivity along that normal is 9.9.", "In a film that its substrate holds in the plane, the transverse coefficient e₃₁,f, which is the charge on its faces for a stretch in the plane, is up to 0.35 C/m² in size, with the film's normal along (x, y, z) = (0.57, 0.57, 0.58). With that normal, e₃₁,f is −0.35 C/m² for a stretch along (x, y, z) = (−0.41, −0.41, 0.81), against −0.27 for one across that. Of the −0.35, +0.68 comes from the electrons with the atoms held, and −1.03 from the atoms' shifts. The harvesting figure e₃₁,f²/ε is up to 1.4 GPa, with the normal along (x, y, z) = (0.57, 0.57, 0.58), where the film's relative permittivity is 10.0.", "In size, the largest longitudinal d is 5.0 pC/N, along (x, y, z) = (0.58, 0.58, 0.58). The largest voltage coefficient g of a plate with electrodes on its faces, which is d over the free crystal's permittivity, both along its normal, is 55.4 mV m/N, along (x, y, z) = (0.58, 0.58, 0.58). The largest shear coefficient of any cut is 10.1 pC/N in size, with the field along a, and the shear in the plane normal to the field. The crystal isn't polar, so an equal pressure on all sides gives no polarisation."]}, "run_times": {"this_property": ["r²SCAN DFPT Γ-point phonons, permittivity and Born charges with their ground state (8 atoms, 5×5×5 k-mesh, further k-points of its own for the field's response): 35 s on 16 vCPUs (AMD EPYC).", "r²SCAN single point with Berry-phase polarisation, 5 runs (8 atoms, 5×5×5 k-mesh): 15 to 28 s each on 4 vCPUs (AMD EPYC), summing to 1.8 min.", "Together these used 16 vCPU-minutes."]}}